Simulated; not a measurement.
{"formula": "Ca4SbBr5", "space_group": "C2/m", "property": "band gap", "method": {"name": "HSE06, without phonons or spin–orbit coupling, but for the values that name the coupling", "program": "dft", "known_error": "In our tests on 150 semiconductors to which it gave 1 to 4 eV, HSE06 missed the measured gap by 0.3 eV on average, and was up to about 1 eV too narrow in ionic ones."}, "notes": ["The change that spin–orbit coupling makes to the gap is from HSE06 made self-consistent with it.", "Coordinates of k are in the reciprocal axes of the conventional cell."], "values": {"band_gap_eV": 2.01, "gap_type": "indirect", "valence_top_at": "Γ", "conduction_bottom_at": "zone-boundary point k = (1, 0, 0)", "least_direct_gap_eV": 2.06, "least_direct_gap_at": "zone-boundary point k = (1, 0, 0)", "band_gap_with_spin_orbit_eV": 1.97, "least_direct_gap_with_spin_orbit_eV": 2.02}, "structure": {"cell": {"a": 18.497, "b": 4.33, "c": 8.466, "beta": 106.35}, "sites": [["Ca", "4i", 0.1704, 0, 0.1151], ["Ca", "4i", 0.495, 0, 0.7476], ["Sb", "2a", 0, 0, 0], ["Br", "2c", 0, 0, 0.5], ["Br", "4i", 0.3317, 0, 0.138], ["Br", "4i", 0.3283, 0, 0.6557]], "relaxed_in": "r²SCAN+rVV10", "starting_structure": "a calculated one from the Alexandria database"}, "ground_state": {"method": "r²SCAN+rVV10", "program": "dft", "energy_above_hull_meV_per_atom": 15, "band_gap_eV": 1.57, "band_gap_with_spin_orbit_eV": 1.53, "magnetic_order": "none"}, "run_times": {"this_property": ["HSE06 single point with band energies, 2 runs (10 atoms): 10 s (15 k-points, bands at 1 k-point) and 16 s (36 k-points, bands at 3 k-points) on 16 vCPUs (Intel Xeon).", "HSE06+SOC single point with band energies (10 atoms, 15 k-points, bands at 1 k-point): 27 s on 16 vCPUs (AMD EPYC).", "Together these used 14 vCPU-minutes."]}}